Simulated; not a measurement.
{"property": "the formation energy of a kink in a step, from a kinked vicinal face", "crystal": "fcc Co", "terrace": "(100)", "step": "the step along [011]", "kinked_faces": "(11 -2 1)", "series": ["Kinks in the step along [011] on fcc Co(100), by the kinks' spacing", "Kinks every 3 periods in the step along [011] between the (100) terraces of fcc crystals, by the crystal"], "method": "Plane-wave PAW DFT in VASP 6.6.1, in r²SCAN+rVV10, PBEsol, RPBE and LDA, with the dataset Co (made for PBE), a cutoff of 400 eV and 0.3 eV of first-order Methfessel–Paxton smearing, from which the energies are extrapolated to none. In rVV10, b is 11.95. PBEsol relaxed the atoms, keeping their symmetry, until no force passed 0.008 eV/Å, with rough real-space projectors and at least 12 k-points in the whole zone. Each method's energy is a single point on that structure, stretched to the method's own bulk lattice, on at least 58 k-points in PBEsol and as dense a mesh in the others. Each slab's energy includes a small correction for the truncation of its Ewald sum. The runs began ferromagnetic, with collinear spins. There is no spin–orbit, zero-point or thermal term. No reconstruction was tried, though some real faces and edges have one.", "definitions": "At a kink a step moves sideways by one row of atoms. Its energy is that of a vicinal face with regularly kinked steps, less that of its terraces, from flat slabs, and less that of the same length of straight step, from a vicinal face with nearly the same terraces' width and thickness. It includes the kinks' interaction at this spacing. The distance between thermal kinks is an estimate for independent single kinks with no vibrational entropy: a × (1 + exp(ε/kT)/2), where a is the spacing of the edge's atoms and ε is the kink's energy. Each slab was cut from the bulk crystal with a centre of inversion, so that its two faces are alike, and no atom is held. Lengths are in Å, and atoms are listed from the outermost in. Neighbours are those within 2.94 Å as cut. An atom's move and the mean change in its distances to them are from the slab as cut. Its d centre is the mean energy of its filled d states, relative to the Fermi level. Its moment is that within its PAW sphere.", "kink_energy_meV": {"r²SCAN+rVV10": 242, "PBEsol": 202, "RPBE": 173, "LDA": 210}, "changes_in_PBEsol's_kink_energy_in_numerical_checks": {"slabs about 9.5 Å thick in place of 12.5": "+1 meV (0%)", "a k-mesh about 1.25 times as coarse each way": "-8 meV (4%)"}, "mean_distance_between_thermal_kinks_nm": {"25 °C": {"r²SCAN+rVV10": 1500.0, "PBEsol": 320.0, "RPBE": 100.0, "LDA": 430.0}, "200 °C": {"r²SCAN+rVV10": 47.0, "PBEsol": 18.0, "RPBE": 8.9, "LDA": 21.0}, "400 °C": {"r²SCAN+rVV10": 8.2, "PBEsol": 4.2, "RPBE": 2.7, "LDA": 4.8}}, "straight_step's_energy_at_this_thickness_meV_per_period": {"r²SCAN+rVV10": 358, "PBEsol": 212, "RPBE": 186, "LDA": 217}, "in_PBEsol": {"kinked_slabs": [{"kinks'_spacing_ang": 7.3, "terraces'_mean_width_ang": 9.0, "missing_neighbours_per_kink_beyond_the_straight_step's": 1.0, "fall_in_the_kink's_energy_by_relaxation_meV": 18, "face": "(11 -2 1)", "atoms": {"Co": 79}, "thickness_in_the_terrace's_layers": 7.2, "cell_ang": [[7.742, 0.0, 0.0], [1.548, 8.69, 0.0], [0.0, 0.0, 24.0]], "upper_face's_atoms_that_lack_neighbours": ["Co at 5.43 3.49 17.87; 6 neighbours; moved by +0.01 -0.03 -0.15; bonds -3.0%; d centre -2.06 eV; 1.88 μB", "Co at 7.73 2.74 17.73; 7 neighbours; moved by -0.01 -0.02 -0.13; bonds -2.3%; d centre -2.06 eV; 1.82 μB", "Co at 2.32 1.98 17.61; 7 neighbours; moved by -0.01 -0.02 -0.10; bonds -1.9%; d centre -2.06 eV; 1.84 μB", "Co at 4.65 1.25 17.48; 8 neighbours; moved by +0.00 +0.01 -0.07; bonds -1.3%; d centre -2.04 eV; 1.77 μB", "Co at 6.97 0.52 17.34; 8 neighbours; moved by +0.00 +0.03 -0.06; bonds -1.2%; d centre -2.07 eV; 1.80 μB", "Co at 3.10 8.45 17.18; 8 neighbours; moved by +0.01 +0.03 -0.06; bonds -1.2%; d centre -2.08 eV; 1.81 μB", "Co at 5.40 7.66 17.04; 8 neighbours; moved by -0.01 +0.00 -0.05; bonds -0.9%; d centre -2.07 eV; 1.82 μB", "Co at 7.74 6.92 16.89; 8 neighbours; moved by +0.00 +0.02 -0.05; bonds -0.8%; d centre -2.07 eV; 1.82 μB", "Co at 2.33 6.15 16.73; 8 neighbours; moved by +0.00 +0.01 -0.05; bonds -0.8%; d centre -2.09 eV; 1.83 μB", "Co at 4.65 5.39 16.62; 9 neighbours; moved by +0.01 +0.01 +0.00; bonds -0.6%; d centre -2.10 eV; 1.74 μB", "Co at 6.98 4.65 16.50; 10 neighbours; moved by +0.01 +0.03 +0.02; bonds -0.4%; d centre -2.19 eV; 1.70 μB", "Co at 1.55 3.88 16.34; 10 neighbours; moved by +0.00 +0.02 +0.02; bonds -0.4%; d centre -2.17 eV; 1.69 μB", "Co at 3.85 3.12 16.19; 11 neighbours; moved by -0.02 +0.02 +0.03; bonds -0.6%; d centre -2.30 eV; 1.65 μB"]}], "straight_slab": {"terraces'_width_ang": 8.6, "face": "(7 -1 1)", "atoms": {"Co": 25}, "thickness_in_the_terrace's_layers": 7.1, "cell_ang": [[2.448, 0.0, 0.0], [1.224, 8.742, 0.0], [0.0, 0.0, 23.6]], "upper_face's_atoms_that_lack_neighbours": ["Co at 1.22 2.54 17.50; 7 neighbours; moved by +0.00 -0.04 -0.12; bonds -2.1%; d centre -2.05 eV; 1.82 μB", "Co at 1.22 0.19 17.08; 8 neighbours; moved by +0.00 +0.02 -0.05; bonds -1.1%; d centre -2.08 eV; 1.81 μB", "Co at 2.45 6.51 16.60; 8 neighbours; moved by +0.00 +0.00 -0.05; bonds -1.0%; d centre -2.08 eV; 1.82 μB", "Co at 2.45 4.13 16.20; 10 neighbours; moved by +0.00 +0.02 +0.03; bonds -0.3%; d centre -2.16 eV; 1.69 μB"]}}, "bulk_lattices_ang": {"r²SCAN+rVV10": {"a": 3.503}, "PBEsol": {"a": 3.462}, "RPBE": {"a": 3.552}, "LDA": {"a": 3.426}}, "bulk_moments_muB": {"r²SCAN+rVV10": 1.88, "PBEsol": 1.62, "RPBE": 1.7, "LDA": 1.53}, "run_times": ["r²SCAN+rVV10 fit of a bulk lattice, in VASP (1 atoms): 258 s on 16 vCPUs (AMD EPYC).", "PBEsol fit of a bulk lattice, in VASP (1 atoms): 46 s on 16 vCPUs (Intel Xeon).", "RPBE fit of a bulk lattice, in VASP (1 atoms): 104 s on 16 vCPUs (AMD EPYC).", "LDA fit of a bulk lattice, in VASP (1 atoms): 99 s on 16 vCPUs (AMD EPYC).", "PBEsol relaxation of a slab, in VASP, 13 runs (5 to 25 atoms): 171 to 1,875 s each on 16 vCPUs (AMD EPYC, Intel Xeon).", "r²SCAN+rVV10 single point of a slab, in VASP, 12 runs (5 to 25 atoms): 587 to 11,012 s each on 16 vCPUs (AMD EPYC, Intel Xeon).", "PBEsol relaxation of a slab, in VASP, 2 runs (60 to 79 atoms): 2,491 to 5,373 s each on 32 vCPUs (Intel Xeon).", "r²SCAN+rVV10 single point of a slab, in VASP (79 atoms): 33,021 s on 32 vCPUs (AMD EPYC).", "PBEsol single point of a slab, in VASP, 14 runs (5 to 25 atoms): 265 to 3,512 s each on 16 vCPUs (AMD EPYC, Intel Xeon).", "PBEsol single point of a slab, in VASP, 3 runs (60 to 79 atoms): 10,030 to 24,602 s each on 32 vCPUs (AMD EPYC).", "RPBE single point of a slab, in VASP, 12 runs (5 to 25 atoms): 239 to 3,030 s each on 16 vCPUs (AMD EPYC, Intel Xeon).", "RPBE single point of a slab, in VASP (79 atoms): 18,244 s on 32 vCPUs (AMD EPYC).", "LDA single point of a slab, in VASP, 12 runs (5 to 25 atoms): 192 to 3,329 s each on 16 vCPUs (AMD EPYC, Intel Xeon).", "LDA single point of a slab, in VASP (79 atoms): 14,455 s on 32 vCPUs (AMD EPYC)."]}